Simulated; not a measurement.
{"formula": "CaMoO4", "space_group": "C2/m", "property": "electric field gradients and quadrupole couplings", "method": {"name": "r²SCAN", "program": "dft", "known_error": "In our tests on 74 crystals, 83 quadrupole couplings of various elements lay typically 10% from the measured ones, and within 25% four times in five, though small ones can be far off."}, "notes": ["The gradients are for atoms at rest. Vzz is the tensor's principal value of largest size. A coupling is the size of eQVzz/h, for the isotope's tabulated quadrupole moment Q (Stone, IAEA, INDC(NDS)-0833, 2021). A site's number counts its element's sites in the structure's order.", "The remaining notes are on the crystal's structure and ground state.", "In a wide-gap oxide of Ti, V, Nb, Ta, Mo or W, the gap in r²SCAN is typically 0 to 15% below the measured edge of absorption, by our tests."], "caution": "Some of these results are doubtful; see the notes after them.", "structure": {"cell": {"a": 10.997, "b": 10.059, "c": 7.465, "beta": 103.58}, "sites": [["Ca", "4g", 0, 0.1879, 0], ["Ca", "4i", 0.2117, 0, 0.3663], ["Mo", "4h", 0, 0.25, 0.5], ["Mo", "4i", 0.2684, 0, 0.9029], ["O", "4i", 0.1453, 0, 0.0316], ["O", "4i", 0.202, 0, 0.6658], ["O", "8j", 0.0445, 0.1551, 0.3218], ["O", "8j", 0.1272, 0.3491, 0.6037], ["O", "8j", 0.1418, 0.3566, 0.0397]], "relaxed_in": "r²SCAN", "starting_structure": "a guess, made by putting other elements into another crystal's structure, and relaxing or resizing it with learned potentials"}, "values": {"sites": {"Ca1": {"Vzz_1e21_V_per_m2": 2.19, "asymmetry": 0.35, "isotope": "43Ca", "quadrupole_coupling_size_MHz": 2.16, "highest_NQR_line_MHz": 0.457}, "Ca2": {"Vzz_1e21_V_per_m2": -1.72, "asymmetry": 0.33, "isotope": "43Ca", "quadrupole_coupling_size_MHz": 1.69, "highest_NQR_line_MHz": 0.359}, "Mo1": {"Vzz_1e21_V_per_m2": -4.95, "asymmetry": 0.72, "isotope": "95Mo", "quadrupole_coupling_size_MHz": 2.63, "highest_NQR_line_MHz": 0.729}, "Mo2": {"Vzz_1e21_V_per_m2": 2.24, "asymmetry": 0.88, "isotope": "95Mo", "quadrupole_coupling_size_MHz": 1.19, "highest_NQR_line_MHz": 0.321}, "O1": {"Vzz_1e21_V_per_m2": 2.59, "asymmetry": 0.03, "Vzz_axis": "towards a neighbouring Mo", "isotope": "17O", "quadrupole_coupling_size_MHz": 1.61, "highest_NQR_line_MHz": 0.482}, "O2": {"Vzz_1e21_V_per_m2": 1.88, "asymmetry": 0.94, "Vzz_axis": "at 17° to its shortest bond (to Mo)", "isotope": "17O", "quadrupole_coupling_size_MHz": 1.16, "highest_NQR_line_MHz": 0.31}, "O3": {"Vzz_1e21_V_per_m2": 2.68, "asymmetry": 0.38, "Vzz_axis": "towards a neighbouring Mo", "isotope": "17O", "quadrupole_coupling_size_MHz": 1.66, "highest_NQR_line_MHz": 0.484}, "O4": {"Vzz_1e21_V_per_m2": 1.8, "asymmetry": 0.58, "Vzz_axis": "towards a neighbouring Mo", "isotope": "17O", "quadrupole_coupling_size_MHz": 1.11, "highest_NQR_line_MHz": 0.316}, "O5": {"Vzz_1e21_V_per_m2": 1.95, "asymmetry": 0.98, "isotope": "17O", "quadrupole_coupling_size_MHz": 1.21, "highest_NQR_line_MHz": 0.321}}}, "ground_state": {"method": "r²SCAN", "program": "dft", "energy_above_hull_meV_per_atom": 70, "magnetic_order": "none"}, "notes_on_the_results": {"notes": ["By Löwdin's projections, O1's p orbital along the axis of Vzz holds 1.58 electrons, and the two across it 1.69 each on average; O3's p orbital along the axis of Vzz holds 1.56 electrons, and the two across it 1.67 each on average; O5's p orbital along the axis of Vzz holds 1.54 electrons, and the two across it 1.63 each on average. These counts move charge from anions to cations, so they compare only between sites with like neighbours, and to about 0.03 electron. In our tests an imbalance of under 0.2 electron followed the gradient poorly.", "Where the asymmetry is near 1, Vzz's sign and axis say little.", "The remaining notes are on the crystal's structure and ground state.", "The crystal lies 70 meV per atom above another structure of this formula, a measured one (COD 1570754) in space group I4_1/a."]}, "run_times": {"this_property": ["r²SCAN single point with electric field gradients (24 atoms, 96 k-points): 12 s on 16 vCPUs (AMD EPYC).", "r²SCAN single point (24 atoms, 96 k-points): 15 s on 16 vCPUs (AMD EPYC).", "Together these used 7.2 vCPU-minutes."]}}